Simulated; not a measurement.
{"formula": "Ca2Pd6SiP", "space_group": "Pmmn", "property": "relaxed structure and formation energy", "method": {"name": "r²SCAN", "program": "dft", "known_error": "On alloys and other crystals with few anions or none in our tests, it missed measured formation enthalpies by 0.05 eV per atom and volumes by 1.5% on average. Its competing phases and elements may have used any of our builds. Put on one zero, their energies agreed within 0.13 meV per atom in nine of ten, but about one magnetic run in fifty ended in another state."}, "notes": ["A learned potential took the relaxation's first steps, and DFT finished it. No distortion of lower symmetry was looked for, except any that an order of spins or orbitals brings, so the crystal may be unstable against one.", "The hull is built from a list of measured and predicted phases of these elements, in the same method. Most of those were relaxed by a learned potential and then loosely by DFT, which in a few left the potential's cell as it was.", "In our tests the cohesive energies of 22 transition metals missed by 0.4 eV per atom on average, and a compound carries its elements' errors in proportion.", "The states at the Fermi level are averaged over about 0.1 eV.", "A label such as Pd1 counts that element's sites, in the structure's order.", "Our list of phases has no other structure of this formula, so none was compared."], "values": {"formation_energy_eV_per_atom": -0.754, "energy_above_hull_meV_per_atom": 96, "cohesive_energy_eV_per_atom": 4.44, "band_gap_eV": 0.0, "states_at_fermi_level_per_eV_per_atom": 0.36, "unenhanced_sommerfeld_coefficient_mJ_per_K2_per_mol_of_atoms": 0.85, "density_g_per_cm3": 6.92, "volume_Å3_per_atom": 18.66, "magnetic_order": "none", "dimensions_of_bonding": 3, "is_polar": false, "nearest_neighbours_Å": {"Pd–P": 2.31, "Pd–Si": 2.38, "Ca–Pd": 3.01}, "neighbours": {"Ca": "11 Pd at 3.01 to 3.38 Å", "Pd1": "1 P at 2.35 Å, 1 Si at 2.40 Å (P–Pd–Si 132°), 4 Pd (2 at 2.75 and 2 at 2.78 Å) and 3 Ca (2 at 3.01 and 1 at 3.08 Å)", "Pd2": "1 P at 2.37 Å, 1 Si at 2.45 Å, 6 Pd at 2.74 to 2.87 Å and 4 Ca (2 at 3.27 and 2 at 3.38 Å)", "Pd3": "1 P at 2.31 Å, 1 Si at 2.38 Å (P–Pd–Si 176°), 2 Pd at 2.72 and 2.89 Å and 4 Ca (2 at 3.10 and 2 at 3.15 Å)", "Si": "6 Pd (2 at 2.38, 2 at 2.40 and 2 at 2.45 Å)", "P": "6 Pd (2 at 2.31, 2 at 2.35 and 2 at 2.37 Å)"}, "shortest_distances_of_other_pairs_Å": {"Ca–Si": 3.48}, "lowest_mixture_of_other_formulas": [{"formula": "Ca3Pd20Si6", "space_group": "Fm-3m", "share_of_atoms": 0.4, "formation_energy_eV_per_atom": -0.747, "structure_is_from": "Alexandria"}, {"formula": "CaPdP", "space_group": "Pmc2_1", "share_of_atoms": 0.228, "formation_energy_eV_per_atom": -1.133, "structure_is_by_analogy": true}, {"formula": "Ca2Pd6P", "space_group": "R-3m", "share_of_atoms": 0.217, "formation_energy_eV_per_atom": -0.799, "structure_is_by_analogy": true}, {"formula": "Ca2Pd6Si", "space_group": "R-3m", "share_of_atoms": 0.155, "formation_energy_eV_per_atom": -0.775, "structure_is_from": "Alexandria"}], "energy_above_that_mixture_meV_per_atom": 96}, "structure": {"origin_choice": 2, "cell": {"a": 5.615, "b": 8.675, "c": 7.661}, "sites": [["Ca", "4e", 0.25, 0.5132, 0.2279], ["Pd", "4e", 0.25, 0.0002, 0.6302], ["Pd", "4f", 0.006, 0.25, 0.499], ["Pd", "4f", 0.0074, 0.25, 0.0192], ["Si", "2a", 0.25, 0.25, 0.7637], ["P", "2b", 0.25, 0.75, 0.7463]], "relaxed_in": "r²SCAN", "before_relaxation": {"source": "a calculated one from the Alexandria database", "space_group": "Pmmn", "origin_choice": 2, "cell": {"a": 5.716, "b": 8.747, "c": 7.644}, "sites": [["Ca", "4e", 0.25, 0.5137, 0.2292], ["Pd", "4e", 0.25, 0, 0.6343], ["Pd", "4f", 0.0067, 0.25, 0.4976], ["Pd", "4f", 0.0086, 0.25, 0.02], ["Si", "2a", 0.25, 0.25, 0.7636], ["P", "2b", 0.25, 0.75, 0.7471]]}}, "notes_on_the_results": {"notes": ["The formation energy is relative to fcc Ca, fcc Pd (ferromagnetic in r²SCAN, unlike the real metal; the moments lower that metal by about 10 meV per Pd atom), diamond Si and black P (measured enthalpies usually start from red P or else from white P, which lies higher).", "No lower state came from starting with parallel spins."]}, "run_times": {"relaxation_and_ground_state": ["The learned potential PET-MAD, first guess at the structure, which DFT may not use (20 atoms): 12 s on 4 vCPUs (Intel Xeon).", "r²SCAN single point, 2 runs (20 atoms): 29 s (90 k-points, light settings) and 48 s (24 k-points, spin-polarised) on 4 vCPUs (Intel Xeon).", "r²SCAN single point, 3 runs (20 atoms): from 16 s (90 k-points, spin-polarised, light settings) to 39 s (240 k-points) on 16 vCPUs (Intel Xeon), summing to 78 s.", "r²SCAN relaxation (20 atoms, 120 k-points, 5 steps): 23 s on 16 vCPUs (Intel Xeon).", "r²SCAN single point with band energies (20 atoms, 120 k-points, bands at 142 k-points): 72 s on 16 vCPUs (Intel Xeon).", "Together these used 52 vCPU-minutes."]}}